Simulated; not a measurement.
{"formula": "PdSi2P3", "space_group": "Imm2", "property": "relaxed structure and formation energy", "method": {"name": "r²SCAN", "program": "dft", "known_error": "On compounds other than oxides and halides in our tests, it missed measured formation enthalpies by 0.06 eV per atom and volumes by 1.6% on average. Its competing phases and elements may have used any of our builds. Put on one zero, their energies agreed within 0.13 meV per atom in nine of ten, but about one magnetic run in fifty ended in another state."}, "notes": ["A learned potential took the relaxation's first steps, and DFT finished it. No distortion of lower symmetry was looked for, except any that an order of spins or orbitals brings, so the crystal may be unstable against one.", "The hull is built from a list of measured and predicted phases of these elements, in the same method. Most of those were relaxed by a learned potential and then loosely by DFT, which in a few left the potential's cell as it was.", "In our tests the cohesive energies of 22 transition metals missed by 0.4 eV per atom on average, and a compound carries its elements' errors in proportion.", "The states at the Fermi level are averaged over about 0.1 eV.", "A label such as P1 counts that element's sites, in the structure's order.", "The formation energy is relative to fcc Pd (ferromagnetic in r²SCAN, unlike the real metal; the moments lower that metal by about 10 meV per Pd atom), diamond Si and black P (measured enthalpies usually start from red P or else from white P, which lies higher).", "Our list of phases has no other structure of this formula, so none was compared."], "structure": {"cell": {"a": 3.547, "b": 11.308, "c": 5.483}, "sites": [["Pd", "2a", 0, 0, 0], ["Si", "4d", 0, 0.3325, 0.0135], ["P", "2b", 0, 0.5, 0.2357], ["P", "4d", 0, 0.1706, 0.2591]], "relaxed_in": "r²SCAN", "before_relaxation": {"source": "a calculated one, made by putting other elements into a structure from the Materials Project or the Crystallography Open Database and relaxing it with the learned potential PET-OMat", "space_group": "Imm2", "cell": {"a": 3.577, "b": 11.289, "c": 5.552}, "sites": [["Pd", "2a", 0, 0, 0], ["Si", "4d", 0, 0.3327, 0.0108], ["P", "2b", 0, 0.5, 0.2356], ["P", "4d", 0, 0.1703, 0.2576]]}}, "values": {"formation_energy_eV_per_atom": -0.306, "energy_above_hull_meV_per_atom": 20, "cohesive_energy_eV_per_atom": 4.24, "band_gap_eV": 0.0, "states_at_fermi_level_per_eV_per_atom": 0.12, "unenhanced_sommerfeld_coefficient_mJ_per_K2_per_mol_of_atoms": 0.28, "density_g_per_cm3": 3.86, "volume_Å3_per_atom": 18.33, "magnetic_order": "none", "dimensions_of_bonding": 3, "is_polar": true, "nearest_neighbours_Å": {"Si–P": 2.25, "Pd–P": 2.29}, "neighbours": {"Pd": "4 P (2 at 2.29 and 2 at 2.40 Å) [PdP₄ tetrahedron, angles 101 to 112°]", "Si": "4 P (1 at 2.25, 2 at 2.26 and 1 at 2.27 Å) [SiP₄ tetrahedron, angles 104 to 111°]", "P1": "2 Si at 2.25 Å and 2 Pd at 2.29 Å", "P2": "3 Si (2 at 2.26 and 1 at 2.27 Å) and 1 Pd at 2.40 Å"}, "shortest_distances_of_other_pairs_Å": {"Pd–Pd": 3.55, "Si–Si": 3.55, "Pd–Si": 3.72}, "lowest_mixture_of_other_formulas": [{"formula": "SiP", "space_group": "Cmc2_1", "share_of_atoms": 0.6, "formation_energy_eV_per_atom": -0.182, "structure_is_from": "the Materials Project"}, {"formula": "PdP2", "space_group": "C2/c", "share_of_atoms": 0.3, "formation_energy_eV_per_atom": -0.497, "structure_is_from": "the Materials Project"}, {"formula": "Pd2Si", "space_group": "P-62m", "share_of_atoms": 0.1, "formation_energy_eV_per_atom": -0.683, "structure_is_from": "the Materials Project"}], "energy_above_that_mixture_meV_per_atom": 20}, "notes_on_the_results": {"notes": ["Through its 4 P, Pd shares corners with 2 Pd (Pd–P–Pd 101°) and 10 Si. Through its 4 P, Si shares corners with 5 Pd and 7 Si (Si–P–Si 104 to 114°).", "The relaxed crystal is itself among the listed phases, one built by analogy with a form of NiSi₂P₃.", "No moments survive from a start with parallel spins."]}, "run_times": {"relaxation_and_ground_state": ["The learned potential PET-MAD, first guess at the structure, which DFT may not use (6 atoms): 11 s on 4 vCPUs (AMD EPYC).", "r²SCAN single point, 4 runs (6 atoms): from 8 s (320 k-points, light settings) to 19 s (960 k-points) on 4 vCPUs (AMD EPYC), summing to 50 s.", "r²SCAN relaxation (6 atoms, 432 k-points, 5 steps): 7 s on 16 vCPUs (AMD EPYC).", "r²SCAN single point with band energies (6 atoms, 432 k-points, bands at 327 k-points): 10 s on 16 vCPUs (AMD EPYC).", "Together these used 8.6 vCPU-minutes."]}}